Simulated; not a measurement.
{"formula": "PdPtB", "space_group": "Fdd2", "property": "electric field gradients and quadrupole couplings", "method": {"name": "r²SCAN", "program": "our DFT code", "known_error": "These runs use's own PAW data, which differ from the ground state's."}, "notes": ["The gradients are for atoms at rest. Vzz is the tensor's principal value of largest size. A coupling is the size of eQVzz/h, for the isotope's tabulated quadrupole moment Q (Stone, IAEA, INDC(NDS)-0833, 2021).", "Spin–orbit coupling is left out, which can move the gradients at and beside Pt. In our tests it moved some heavy elements' by next to nothing, and Bi's in Bi₂Se₃ by over half.", "We haven't compared a gradient at Pt with measurement, so the known error doesn't cover it."], "caution": "Some of these results are doubtful; see the notes after them.", "values": {"sites": {"Pd": {"Vzz_1e21_V_per_m2": -2.52, "asymmetry": 0.57, "isotope": "105Pd", "quadrupole_coupling_size_MHz": 40.3, "highest_NQR_line_MHz": 11.4}, "Pt": {"Vzz_1e21_V_per_m2": -3.34, "asymmetry": 0.61, "Vzz_axis": "at 80° to its shortest bond (to B)"}, "B": {"Vzz_1e21_V_per_m2": -0.45, "asymmetry": 0.81, "isotope": "11B", "quadrupole_coupling_size_MHz": 0.441, "highest_NQR_line_MHz": 0.244}}}, "structure": {"cell": {"a": 8.733, "b": 10.408, "c": 6.715}, "sites": [["Pd", "16b", 0.0767, 0.1204, 0], ["Pt", "16b", 0.0195, 0.1314, 0.4262], ["B", "16b", 0.0501, 0.2279, 0.7065]], "relaxed_in": "r²SCAN", "starting_structure": "a calculated one, made by putting other elements into a structure from the Materials Project or the Crystallography Open Database and relaxing it with the learned potential PET-OMat"}, "ground_state": {"method": "r²SCAN", "program": "our DFT code", "energy_above_hull_meV_per_atom": 21, "magnetic_order": "none"}, "notes_on_the_results": {"notes": ["By Löwdin's projections in our DFT code, Pt's d orbitals hold 8.77 electrons, and dxy + dx²−y² − (dxz + dyz)/2 − dz² is +0.09, with z along the axis of Vzz. These counts move charge from anions to cations, so they compare only between sites with like neighbours, and to about 0.03 electron. A positive imbalance makes Vzz more positive, but uneven p orbitals, which aren't counted, often outweigh it.", "The gradient at Pd and Pt is what is left of large parts that cancel. In our repeats of gradients over 0.3 × 10²¹ V/m² that passed our other checks, our DFT code's and VASP's sizes differed by over a quarter at 3 of 36 sites of Pd.", "At Pd and B, a coarser mesh of k-points may change the gradient by up to a quarter, or by 0.04 × 10²¹ V/m² where it is small.", "Where the asymmetry is near 1, Vzz's sign and axis say little.", "The remaining notes are on the crystal's structure and ground state.", "The crystal lies 21 meV per atom above another structure of this formula, one from Alexandria in space group Pmn2_1."]}, "run_times": {"this_property": ["Our DFT code, r²SCAN single point with electric field gradients (12 atoms, 1,200 k-points): 7.0 min on 4 vCPUs (Intel Xeon).", "Our DFT code, r²SCAN single point with electric field gradients on a coarser k-mesh as a check (12 atoms, 576 k-points): 43 s on 4 vCPUs (Intel Xeon).", "Our DFT code, r²SCAN single point (12 atoms, 576 k-points): 1.7 min on 4 vCPUs (Intel Xeon).", "Together these used 38 vCPU-minutes."]}}